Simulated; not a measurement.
{"formula": "NaLiGa3", "space_group": "Cmcm", "property": "band gap", "method": {"name": "HSE06, without phonons or spin–orbit coupling", "program": "dft", "known_error": "In our tests HSE06 closed several narrow gaps, of up to 0.3 eV, and an optical one of 0.75 eV. A zero can also be false where the real crystal has a lower symmetry."}, "structure": {"cell": {"a": 5.946, "b": 13.989, "c": 4.391}, "sites": [["Na", "4c", 0, 0.0818, 0.25], ["Li", "4c", 0, 0.647, 0.25], ["Ga", "4c", 0, 0.4525, 0.25], ["Ga", "8g", 0.2334, 0.8034, 0.25]], "relaxed_in": "r²SCAN", "starting_structure": "a calculated one from the Alexandria database"}, "values": {"band_gap_eV": 0.0}, "ground_state": {"method": "r²SCAN", "program": "dft", "energy_above_hull_meV_per_atom": 47, "band_gap_eV": 0.0, "magnetic_order": "none"}, "run_times": {"this_property": ["HSE06 single point with band energies (10 atoms, 90 k-points, bands at 13 k-points): 23 s on 16 vCPUs (Intel Xeon)."]}}